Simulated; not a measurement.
{"formula": "Hf2ZnGe4", "space_group": "Cmcm", "property": "optical response and colour of a metal", "method": {"name": "r²SCAN", "program": "dft", "known_error": "In our tests on 21 metals, its reflectance near 633 nm missed the measured one by 4 percentage points in the median, but by 19 to 28 in copper, TiN and AuAl₂, and in an earlier test by 38 in VN."}, "notes": ["The spectrum is that of independent particles, without local fields or spin–orbit coupling. The free electrons' damping isn't calculated, but taken as 0.1 eV. The transitions between bands are smeared by 0.1 eV, and their lifetimes, which would smooth peaks and dips, are left out.", "A reflectance is a flat surface's at normal incidence, and the colour is that of its mirror reflection in daylight. They and ε are means over polarisations. The film is free-standing and has that mean ε, and the sunlight is AM1.5G. The sphere is far smaller than the wavelength, and a value for a range is a mean over photon energy.", "The lowest plasmon is taken as the first energy at which ε₁ rises through zero with an ε₂ under 2, or under 5 if that zero is sharp. The strongest peak of energy loss can lie far higher. Over 8 eV ε₁ often grazes zero, so the plasmon can be many eV wide, and another zero could have counted. Its energy hasn't been tested against measurement."], "values": {"unscreened_plasma_energy_of_free_electrons_eV": 3.1, "least_unscreened_plasma_energy_over_polarisations_eV": 1.55, "polarisation_of_plasmon_and_onset": "along c", "lowest_plasmon_eV": 17.81, "interband_onset_eV": null, "reflectance_percent": {"450 nm": 52, "550 nm": 55, "633 nm": 58, "650 nm": 58}, "permittivity_at_633_nm": {"ε1": 5.7, "ε2": 29}, "interband_ε2": {"0.5 eV": 72, "0.75 eV": 45, "1 eV": 34, "1.25 eV": 30, "1.5 eV": 29, "2 eV": 28, "3 eV": 21, "5 eV": 14}, "colour_CIELAB": {"L*": 79, "a*": 1, "b*": 3, "C*": 3}, "sunlight_absorbed_by_an_opaque_piece_percent": 42, "daylight_through_a_10_nm_film_percent": 17, "width_of_hyperbolic_range_eV": 0.0, "absorption_of_a_small_sphere_in_water_um2_per_um3": {"400 to 700 nm": 10, "700 to 1350 nm": 3.8}, "mean_interband_ε2_from_800_to_2500_nm": 39}, "structure": {"cell": {"a": 3.791, "b": 33.851, "c": 3.767}, "sites": [["Hf", "4c", 0, 0.0471, 0.25], ["Hf", "4c", 0, 0.3258, 0.25], ["Zn", "4c", 0, 0.7499, 0.25], ["Ge", "4c", 0, 0.1964, 0.25], ["Ge", "4c", 0, 0.4737, 0.25], ["Ge", "4c", 0, 0.6107, 0.25], ["Ge", "4c", 0, 0.8891, 0.25]], "relaxed_in": "r²SCAN", "starting_structure": "a guess, made by putting other elements into another crystal's structure, and relaxing or resizing it with learned potentials"}, "ground_state": {"method": "r²SCAN", "program": "dft", "energy_above_hull_meV_per_atom": 4, "magnetic_order": "none"}, "notes_on_the_results": {"notes": ["The free electrons' plasma energy is 3.10 eV (3.6 along a, 1.6 along b and 3.7 along c). The plasmon is given for light polarised along c, where the crystal conducts best. That polarisation's ε₁ first rises through zero at 1.24 eV, but with an ε₂ of 32 that is too damped to count as a plasmon. The lowest zero that is sharp, or has little loss, is the plasmon at 17.81 eV.", "For light polarised along c, the ε₂ of the transitions between bands is already over 1 at 0.3 eV, the lowest energy that is looked at, so no onset is given. A clear window, in which it stays under 1 just above the plasmon, is looked for only where the plasmon lies under 5 eV.", "At 633 nm, by axis, ε is −1.6 + 25i along a, 17 + 36i along b and 1.3 + 25i along c. Depending on the polarisation, it reflects 58% along a, 59% along b and 56% along c, a contrast of 2 points by the unrounded values.", "The absorption of a small sphere of it in water has no strong, clear peak between 0.5 and 5 eV, but rises to 37 μm² per μm³ by 5 eV. The sphere's plasmon needs ε₁ near −3.5 and a small ε₂.", "From 0.3 eV, the lowest energy that is looked at, to 1.23 eV, ε₁ is negative for one polarisation and positive for another, and that is the widest of several such stretches. But to count as hyperbolic it has to be larger in size than ε₂ in both, and no such range is 0.05 eV wide. Within that stretch it comes nearest at 0.32 eV, where ε is −61 + 165i along a, 25 + 44i along b and −81 + 149i along c."]}, "run_times": {"this_property": ["r²SCAN single point with independent-particle optics (14 atoms, 252 k-points, 213 bands, k·p interpolation between the k-points): 5.2 min on 4 vCPUs (AMD EPYC)."]}}